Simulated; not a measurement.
{"material": "amorphous SiO₂/largely crystalline HfO₂ with an oxide layer of 50% Ga and 50% Po", "family": "dipole layers between amorphous silica and largely crystalline hafnia", "design": {"dopant": "Ga", "codopant": "Po", "share": 50}, "added_cations_1e14_per_cm2": {"Ga": 3.63, "Po": 3.63}, "method": "Learned potentials made this structure. NEP89 quenched the two films, and PET-MAD relaxed them, and then, with every mass set to 25 u, melted the middle of the stack at 5000 K, held it at 3200 K for 4.5 ps, cooled it to 1400 K in 9 ps and then to 100 K, and relaxed it. r²SCAN at 500 eV (PAW, Γ point, dipole correction) then relaxed it for up to 12 steps, towards 0.12 eV/Å. Atoms tagged 0 stayed where the potentials put them, and those tagged 2 moved as one body. The undoped stacks' and crystalline oxides' values were calculated beforehand in the DFT code, with the same PAW files. A threshold shift is the vacuum step of a blank, which is the same stack with a layer of HfO₂, less this stack's.", "check_against_measurements": "This method missed its check: for six elements, differences between mean shifts were 0.32 V off, where 0.25 was allowed and predicting no change gives 0.44. That supports a large change's direction, and not its size. The other quantities are unchecked. No measured shift was compared for Ga. No measured shift was compared for Po.", "limits": "There is no silicon channel, gate metal or fixed charge, and the layer was put at the interface by hand. The potentials have no explicit long-range electrostatics. PET-MAD's energies favour large dipoles more than r²SCAN's do, so it probably exaggerates differences between layers. The slab's free faces can set its gap. The melt's height is fixed by an assumed volume for each oxide, which the added thickness mostly repeats.", "note": "This is one small glass. Its step scatters from glass to glass by 0.6 to 1.2 V, depending on the layer, so only the mean of many is a prediction. A state's shares are as the DFT code divides it among the atoms, and another division would give other shares.", "zero_of_the_shifts": "The blank only adds HfO₂ to HfO₂, which should shift nothing, yet its vacuum step lies 0.26 ± 0.05 V from that of the stack with no layer, for an unknown cause. So the zero of these shifts is unsure by about that much, and those from the blank were mostly more negative than the measured ones.", "threshold_shift_of_all_cells_V": {"mean": -0.516, "standard_error": 0.066, "cells": 127, "mean_from_the_stack_with_no_layer": -0.252}, "r2SCAN": {"vacuum_step_hafnia_less_silica_eV": -1.465, "slab_gap_eV": 3.242, "highest_filled_state_shares": {"Si": 0.01, "O": 0.94, "Hf": 0.02, "Po": 0.01, "Ga": 0.02}, "lowest_empty_state_shares": {"Si": 0.01, "O": 0.46, "Hf": 0.09, "Po": 0.44, "Ga": 0.0}, "threshold_shift_V": 0.217, "largest_force_left_eV_per_angstrom": 0.101, "dopants": {"Ga": {"effective_coordination_number": 4.17, "oxygen_bond_angstrom": 1.873, "share_of_its_oxygens_on_Si": 0.31, "share_of_its_oxygens_on_Hf": 0.62}, "Po": {"effective_coordination_number": 3.83, "oxygen_bond_angstrom": 2.115, "share_of_its_oxygens_on_Si": 0.18, "share_of_its_oxygens_on_Hf": 0.71}}, "Si_O_Si_bridges": 42, "oxygens_on_one_Si": 12, "O_O_bonds": 0}, "structure_from_the_learned_potentials": {"cell_angstrom": [10.5, 10.5, 29.0], "elements": "Si O O O O O O Si O Si O O Si O Si Si O O O O O O O Si O Si Si Si O Si O O Si O Si O O O Si Si O O O O O O Si Si O O O O O O Si Si O O O O O Si Si O O O O Si O Si O Si Hf O O Hf O O Hf Hf Hf O O Hf O O Hf O O O O O O Hf Hf O O Hf O O O O O O O O Hf O O Hf O O Hf Hf O O Hf O O O O O O Hf O Hf O O O Hf O O O Hf Hf Hf Hf O O O O O Hf Hf O O Po O Po O Ga Po O O Ga Ga Po O Ga O O O O O O O", "tags": "1110101010101110100110010101011000111110100101100001110011010011010000012111122211122211212122121112111211122212212212112221211112122121212122221111111111111111111111", "positions_angstrom": [[7.905, 1.271, 10.982], [0.159, 8.96, 11.768], [10.327, 3.666, 15.882], [4.388, 4.452, 6.211], [0.926, 2.683, 9.486], [7.135, 4.186, 6.144], [1.734, 1.552, 11.661], [8.097, 5.47, 6.52], [6.601, 9.815, 13.018], [2.338, 1.19, 5.956], [6.676, 1.41, 9.903], [5.652, 2.505, 7.589], [5.666, 7.54, 9.783], [5.782, 9.02, 10.513], [10.482, 2.3, 15.013], [0.326, 8.301, 8.58], [8.427, 10.236, 10.913], [5.387, 7.601, 8.189], [7.51, 8.94, 7.122], [4.256, 0.308, 11.832], [2.48, 7.633, 12.13], [2.685, 3.723, 7.923], [7.8, 0.941, 7.713], [0.456, 5.302, 12.635], [9.202, 10.196, 5.567], [5.326, 9.578, 11.989], [0.176, 9.542, 5.898], [1.193, 7.813, 11.224], [9.549, 5.746, 5.819], [3.372, 1.596, 11.285], [8.282, 8.004, 12.131], [5.148, 8.707, 5.927], [6.307, 1.23, 8.36], [0.181, 9.492, 7.512], [0.516, 2.458, 11.026], [7.035, 6.695, 9.925], [9.483, 8.297, 9.555], [0.446, 6.376, 11.404], [7.366, 5.211, 9.303], [5.132, 10.328, 6.183], [2.607, 4.419, 16.244], [1.743, 5.409, 5.983], [5.978, 4.854, 8.425], [1.603, 5.395, 13.728], [0.517, 6.892, 7.79], [3.378, 1.674, 9.652], [3.98, 7.025, 12.139], [0.481, 6.482, 6.216], [0.49, 7.967, 5.431], [2.345, 2.781, 5.498], [3.814, 0.568, 5.638], [4.462, 6.797, 10.595], [1.538, 8.267, 9.686], [7.268, 2.004, 12.236], [2.765, 4.144, 6.353], [6.256, 7.944, 6.858], [7.856, 4.321, 10.55], [8.776, 9.285, 14.462], [8.501, 5.274, 8.095], [3.994, 2.977, 11.755], [6.557, 0.323, 5.52], [7.849, 10.387, 6.451], [7.651, 8.619, 13.508], [9.412, 2.05, 10.96], [1.267, 0.123, 5.326], [0.316, 3.869, 11.815], [5.297, 0.058, 7.809], [2.272, 2.344, 8.669], [1.971, 1.234, 7.539], [5.749, 4.013, 7.035], [7.004, 6.656, 6.24], [9.174, 8.857, 11.06], [9.849, 2.381, 23.239], [0.107, 6.72, 15.667], [6.918, 4.245, 19.996], [0.16, 5.844, 19.598], [9.705, 0.49, 19.441], [3.451, 4.13, 23.665], [2.009, 7.628, 22.144], [4.6, 5.878, 23.232], [2.834, 4.217, 18.34], [3.379, 0.521, 16.103], [10.063, 0.88, 15.873], [9.847, 5.88, 23.247], [5.849, 5.879, 21.647], [5.891, 0.628, 23.613], [0.283, 2.34, 19.552], [1.676, 4.094, 20.008], [8.699, 7.631, 23.674], [6.719, 9.066, 17.847], [8.703, 0.637, 23.674], [1.713, 0.586, 20.012], [8.7, 4.129, 23.669], [4.598, 9.376, 23.237], [0.351, 9.327, 19.549], [0.599, 9.373, 21.662], [9.408, 8.93, 17.352], [5.494, 2.466, 19.485], [6.879, 2.703, 18.035], [0.642, 4.132, 23.612], [6.983, 7.65, 20.019], [4.382, 4.103, 19.779], [4.708, 8.315, 12.793], [3.127, 9.377, 21.85], [9.636, 7.692, 19.663], [1.484, 5.909, 18.12], [2.868, 7.541, 18.191], [8.378, 2.381, 21.85], [0.643, 0.63, 23.612], [7.264, 7.63, 22.14], [6.961, 0.657, 19.812], [3.451, 7.628, 23.664], [9.85, 9.38, 23.249], [5.485, 5.914, 19.511], [8.377, 9.382, 21.863], [3.123, 5.879, 21.848], [3.234, 2.604, 15.666], [0.606, 2.379, 21.656], [1.622, 2.298, 18.024], [4.41, 7.704, 19.718], [0.597, 5.883, 21.66], [3.13, 2.377, 21.855], [5.892, 4.135, 23.612], [2.88, 0.66, 18.273], [3.452, 0.626, 23.668], [5.582, 9.347, 19.521], [6.567, 6.211, 17.859], [9.503, 2.471, 13.738], [1.587, 9.451, 17.939], [7.265, 0.631, 22.146], [1.705, 7.68, 19.988], [8.376, 5.881, 21.859], [5.891, 7.625, 23.608], [8.44, 3.614, 12.418], [7.262, 4.132, 22.14], [8.065, 7.484, 18.291], [4.598, 2.378, 23.244], [6.167, 0.802, 16.382], [5.852, 2.385, 21.662], [9.703, 4.061, 20.007], [0.641, 7.631, 23.622], [5.852, 9.374, 21.655], [2.013, 4.128, 22.139], [2.014, 0.627, 22.141], [4.678, 3.31, 14.597], [2.838, 7.442, 16.144], [10.452, 9.281, 15.68], [9.475, 5.275, 13.38], [5.066, 9.744, 16.035], [1.579, 2.141, 14.689], [8.272, 4.06, 18.691], [6.169, 5.631, 15.024], [4.039, 2.523, 17.746], [7.872, 5.034, 15.788], [9.619, 5.223, 15.31], [4.89, 3.955, 12.907], [8.055, 0.925, 17.904], [6.685, 4.53, 13.269], [1.884, 6.026, 15.491], [4.316, 5.74, 13.036], [9.31, 2.577, 18.109], [4.007, 5.859, 18.094], [9.085, 5.681, 18.196], [6.912, 7.482, 14.416], [4.161, 9.356, 17.881], [4.428, 0.668, 19.603]]}, "structure_after_r2SCAN": {"cell_angstrom": [10.5, 10.5, 29.0], "elements": "Si O O O O O O Si O Si O O Si O Si Si O O O O O O O Si O Si Si Si O Si O O Si O Si O O O Si Si O O O O O O Si Si O O O O O O Si Si O O O O O Si Si O O O O Si O Si O Si Hf O O Hf O O Hf Hf Hf O O Hf O O Hf O O O O O O Hf Hf O O Hf O O O O O O O O Hf O O Hf O O Hf Hf O O Hf O O O O O O Hf O Hf O O O Hf O O O Hf Hf Hf Hf O O O O O Hf Hf O O Po O Po O Ga Po O O Ga Ga Po O Ga O O O O O O O", "tags": "1110101010101110100110010101011000111110100101100001110011010011010000012111122211122211212122121112111211122212212212112221211112122121212122221111111111111111111111", "positions_angstrom": [[7.864, 1.288, 10.981], [0.103, 9.004, 11.766], [10.288, 3.972, 15.686], [4.388, 4.452, 6.211], [0.892, 2.672, 9.44], [7.135, 4.186, 6.144], [1.61, 1.515, 11.614], [8.097, 5.47, 6.52], [6.475, 9.865, 12.993], [2.338, 1.19, 5.956], [6.635, 1.417, 9.904], [5.652, 2.505, 7.589], [5.638, 7.541, 9.773], [5.737, 9.022, 10.49], [10.436, 2.565, 14.87], [0.326, 8.301, 8.58], [8.36, 10.274, 10.907], [5.387, 7.601, 8.189], [7.51, 8.94, 7.122], [4.107, 0.226, 11.813], [2.437, 7.752, 12.075], [2.685, 3.723, 7.923], [7.8, 0.941, 7.713], [0.336, 5.382, 12.468], [9.202, 10.196, 5.567], [5.242, 9.556, 11.951], [0.176, 9.542, 5.898], [1.142, 7.891, 11.176], [9.549, 5.746, 5.819], [3.253, 1.556, 11.323], [8.211, 8.055, 12.122], [5.148, 8.707, 5.927], [6.307, 1.23, 8.36], [0.181, 9.492, 7.512], [0.439, 2.483, 10.97], [7.008, 6.693, 9.936], [9.473, 8.316, 9.55], [0.4, 6.444, 11.235], [7.352, 5.232, 9.275], [5.132, 10.328, 6.183], [2.466, 4.733, 15.939], [1.743, 5.409, 5.983], [5.978, 4.854, 8.425], [1.464, 5.592, 13.55], [0.517, 6.892, 7.79], [3.371, 1.748, 9.704], [3.884, 7.043, 12.061], [0.481, 6.482, 6.216], [0.49, 7.967, 5.431], [2.345, 2.781, 5.498], [3.814, 0.568, 5.638], [4.396, 6.811, 10.533], [1.536, 8.364, 9.663], [7.184, 2.037, 12.221], [2.765, 4.144, 6.353], [6.256, 7.944, 6.858], [7.821, 4.295, 10.48], [8.684, 9.574, 14.313], [8.501, 5.274, 8.095], [3.852, 2.853, 12.025], [6.557, 0.323, 5.52], [7.849, 10.387, 6.451], [7.592, 8.722, 13.478], [9.348, 2.066, 10.915], [1.267, 0.123, 5.326], [0.298, 3.925, 11.709], [5.297, 0.058, 7.809], [2.272, 2.344, 8.669], [1.971, 1.234, 7.539], [5.749, 4.013, 7.035], [7.004, 6.656, 6.24], [9.127, 8.881, 11.048], [9.417, 2.746, 22.837], [-0.176, 7.008, 15.357], [6.55, 4.637, 19.571], [-0.217, 6.192, 19.202], [9.286, 0.859, 19.069], [3.019, 4.495, 23.263], [1.577, 7.994, 21.742], [4.168, 6.244, 22.83], [2.486, 4.559, 18.012], [3.143, 0.836, 15.788], [10.103, 1.138, 15.732], [9.415, 6.246, 22.845], [5.417, 6.244, 21.245], [5.459, 0.993, 23.211], [-0.12, 2.702, 19.151], [1.261, 4.474, 19.628], [8.268, 7.997, 23.272], [6.348, 9.405, 17.426], [8.271, 1.002, 23.271], [1.293, 0.913, 19.61], [8.268, 4.494, 23.267], [4.166, 9.741, 22.835], [-0.09, 9.68, 19.139], [0.167, 9.739, 21.26], [9.167, 9.271, 17.115], [5.115, 2.803, 19.108], [6.505, 3.044, 17.668], [0.21, 4.497, 23.21], [6.588, 7.98, 19.581], [4.018, 4.46, 19.426], [4.702, 8.257, 12.762], [2.695, 9.742, 21.448], [9.215, 8.02, 19.337], [1.146, 6.235, 17.735], [2.519, 7.889, 17.864], [7.946, 2.747, 21.448], [0.211, 0.996, 23.21], [6.832, 7.996, 21.738], [6.562, 0.988, 19.396], [3.019, 7.994, 23.262], [9.418, 9.745, 22.847], [5.142, 6.259, 19.111], [7.945, 9.748, 21.461], [2.691, 6.244, 21.446], [3.15, 2.936, 15.386], [0.174, 2.745, 21.254], [1.306, 2.666, 17.707], [4.038, 8.039, 19.384], [0.165, 6.249, 21.258], [2.698, 2.743, 21.453], [5.46, 4.501, 23.21], [2.506, 0.996, 17.916], [3.02, 0.992, 23.266], [5.2, 9.688, 19.146], [6.231, 6.523, 17.364], [9.384, 2.632, 13.657], [1.222, 9.798, 17.546], [6.833, 0.997, 21.743], [1.283, 8.044, 19.578], [7.944, 6.247, 21.457], [5.459, 7.99, 23.206], [8.279, 3.722, 12.375], [6.83, 4.497, 21.738], [7.734, 7.857, 17.885], [4.166, 2.744, 22.842], [5.868, 1.128, 15.987], [5.42, 2.75, 21.26], [9.296, 4.428, 19.583], [0.209, 7.996, 23.22], [5.42, 9.74, 21.253], [1.581, 4.494, 21.737], [1.582, 0.993, 21.739], [4.78, 3.68, 14.607], [2.456, 7.826, 15.828], [10.359, 9.539, 15.497], [9.348, 5.396, 13.189], [4.795, 10.041, 15.734], [1.5, 2.482, 14.415], [7.892, 4.427, 18.223], [6.035, 5.752, 14.985], [3.726, 2.846, 17.439], [7.689, 4.901, 15.591], [9.391, 5.445, 15.139], [4.889, 4.055, 12.795], [7.682, 1.292, 17.509], [6.607, 4.741, 13.086], [1.609, 6.301, 15.254], [4.123, 5.735, 12.929], [8.943, 2.933, 17.677], [3.668, 6.219, 17.735], [8.743, 6.065, 17.762], [6.988, 7.592, 14.501], [3.808, 9.671, 17.544], [4.032, 1.005, 19.252]]}, "run_times": ["melt and quench of 2 cells with the learned potential PET-MAD, 64 runs (166 atoms): 2,006 to 6,921 s each on 4 vCPUs (AMD EPYC, Intel Xeon).", "r²SCAN relaxation, 128 runs (166 atoms): 451 to 1,874 s each on 16 vCPUs (AMD EPYC, Intel Xeon).", "HSE06 single point, 4 runs (166 atoms): 658 to 1,834 s each on 16 vCPUs (AMD EPYC, Intel Xeon)."]}